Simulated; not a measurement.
{"formula": "Bi6FeTi4O18", "space_group": "Fmm2", "property": "band gap", "method": {"name": "HSE06, without phonons or spin–orbit coupling", "program": "dft", "known_error": "In our tests on 44 magnetic insulators of 3d metals, HSE06 missed the measured gap, mostly an edge of absorption, by 0.7 eV on average, and was usually too wide."}, "notes": ["Whether the gap is direct is judged in the zone of the magnetic cell, which is twice as large as the crystal's primitive cell and folds its bands.", "Spin–orbit coupling, which is left out, may narrow or close this gap.", "In our tests on 266 insulators with bismuth, it took 0.45 eV off the gap in the median, and up to 1.7.", "HSE06 with spin–orbit coupling isn't set up here for magnets.", "The remaining notes are on the crystal's structure and ground state.", "The ground state's band edges weren't searched for again with spin–orbit coupling, so its gap with that may be too wide. The ground state's two gaps alone don't show whether spin–orbit coupling has inverted the bands.", "r²SCAN+U can choose the wrong magnetic order, or give one to a crystal that really has none."], "values": {"band_gap_eV": 1.11, "gap_type": "indirect", "least_direct_gap_eV": 1.18, "band_gap_with_spin_orbit_eV": null, "sizes_of_the_largest_moments_within_atomic_spheres_μB": {"Fe": 3.29}}, "structure": {"cell": {"a": 5.592, "b": 48.199, "c": 5.743}, "sites": [["Bi", "8c", 0, 0.0374, 0], ["Bi", "8c", 0, 0.1266, 0.0113], ["Bi", "8c", 0, 0.2244, 0.9596], ["Fe", "4a", 0, 0, 0.5762], ["Ti", "8c", 0, 0.083, 0.5701], ["Ti", "8c", 0, 0.1665, 0.5723], ["O", "8b", 0.25, 0.25, 0.2745], ["O", "8c", 0, 0.0433, 0.6343], ["O", "8c", 0, 0.1223, 0.6348], ["O", "8c", 0, 0.203, 0.6042], ["O", "8d", 0.2185, 0, 0.8826], ["O", "16e", 0.2412, 0.0827, 0.876], ["O", "16e", 0.242, 0.1597, 0.8646]], "relaxed_in": "r²SCAN+U (U = 2.5 eV on Fe and 1.4 eV on Ti)", "starting_structure": "a calculated one from the Materials Project"}, "ground_state": {"method": "r²SCAN+U", "program": "dft", "energy_above_hull_meV_per_atom": 49, "band_gap_eV": 0.81, "band_gap_with_spin_orbit_eV": 0.52, "magnetic_order": "antiferromagnetic"}, "run_times": {"this_property": ["HSE06 single point with band energies, 2 runs (58 atoms, 9 k-points, bands at 6 k-points, spin-polarised): 3.0 to 6.5 min each on 32 vCPUs.", "PBEsol+U single point, 2 runs (58 atoms, 9 k-points, spin-polarised): 24 to 49 s each on 4 vCPUs (AMD EPYC).", "PBEsol+U search for the lowest filling of the orbitals (58 atoms, 9 k-points, spin-polarised, light settings): 2.1 min on 16 vCPUs (AMD EPYC).", "Together these used 5.7 vCPU-hours."]}}